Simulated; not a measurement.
{"formula": "Ag3CuS2", "space_group": "I4_1/a", "property": "refractive index and optical absorption", "method": {"name": "r²SCAN by independent particles, moved to HSE06's gap, without excitons, local fields, phonons or spin–orbit coupling", "program": "dft", "known_error": "In our tests on 54 crystals with direct gaps over 1.2 eV, it missed the refractive index measured below the gap by 3% on average, while Abbe numbers were about a quarter too high, and absorption near the edge was often only half the measured."}, "notes": ["The onsets share the error of HSE06's gap. In our tests on 80 compounds of Cu or Ag, HSE06 missed the measured gap by 0.35 eV on average, and was usually too narrow.", "The remaining notes are on the crystal's structure and ground state.", "r²SCAN puts Cu's and Ag's filled d levels too high, so such a compound's gap is typically 0.6 to 1.1 eV too narrow, and can close."], "caution": "Some of these results are doubtful; see the notes after them.", "structure": {"origin_choice": 2, "cell": {"a": 9.183, "c": 10.935}, "sites": [["Ag", "8c", 0, 0, 0], ["Ag", "16f", 0.1421, 0.0044, 0.5757], ["Cu", "8e", 0, 0.25, 0.4723], ["S", "16f", 0.0145, 0.4847, 0.7776]], "relaxed_in": "r²SCAN", "starting_structure": "a calculated one from the Materials Project"}, "values": {"refractive_index_at_long_wavelengths": 2.84, "electronic_permittivity": 8.08, "refractive_index_at_589_nm": 3.33, "refractive_index_at_589_nm_by_polarisation": {"across c": 3.4, "along c": 3.19}, "birefringence_at_long_wavelengths": 0.057, "birefringence_at_589_nm": 0.214, "abbe_number": null, "onset_of_direct_absorption_at_1_per_μm_eV": 2.12, "onset_above_band_gap_eV": 0.18, "onset_of_direct_absorption_at_10_per_μm_eV": 2.63, "direct_absorption_at_589_nm_per_μm": 0.74, "efficiency_of_an_ideal_solar_cell_0.5_μm_thick_by_direct_absorption_percent": 18.2}, "ground_state": {"method": "r²SCAN", "program": "dft", "energy_above_hull_meV_per_atom": 13, "magnetic_order": "none"}, "notes_on_the_results": {"notes": ["Every transition is moved up by 0.61 eV, which makes the least direct gap 1.96 eV, as in HSE06. That is also its band gap, to within 0.02 eV.", "The transition across r²SCAN's least direct gap, at Γ, is forbidden or nearly so: its Kane energy 2|p|²/m is under 0.01 eV. The first transition at that point whose mean Kane energy is 1 eV or more lies 0.65 eV higher.", "Some polarisation reaches 1 per μm at 2.10 eV, and at 2.30 eV all of them do, a spread of 0.19 eV. By axis, it is first reached at 2.10 eV across c and 2.30 eV along c.", "Up to 9 eV, the mean ε₂, smoothed, has a peak of 11 at 3.5 eV.", "Light of 589 nm lies above the direct gap, so the index there is the real part of a complex one, which we haven't tested and which can change fast with the wavelength. The mean index rises by 0.5042 from 656 to 486 nm, for an Abbe number of 4.6, which doesn't count, since the crystal absorbs at or near those wavelengths.", "Sunlight (AM1.5G) offers 15.9 mA/cm² above the band gap of 1.94 eV, of which a film 500 nm thick on a mirror, with no reflection at its front, absorbs 12.1. With only the radiative loss of a perfect absorber with that gap, a film's efficiency would be 18.2%.", "The remaining notes are on the crystal's structure and ground state.", "The crystal's relaxation moved far from the starting structure."]}, "run_times": {"this_property": ["HSE06 single point with band energies (24 atoms, 45 k-points, bands at 6 k-points): 59 s on 32 vCPUs (AMD EPYC).", "r²SCAN single point with independent-particle optics, 2 runs (24 atoms, 45 k-points): 49 s (1 k-point for the optics, 34 empty bands) and 15 min (90 empty bands) on 4 vCPUs (Intel Xeon).", "Together these used 93 vCPU-minutes."]}}